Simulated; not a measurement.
{"property": "XPS core-level shifts at a defect", "host": "Hf₀.₅Zr₀.₅O₂ in hafnia's polar orthorhombic form, with Hf and Zr in alternate (001) planes", "formula": "HfZrO4", "space_group": "Pc", "defect": "Sr on a site of Hf next to Ti on a site of Hf", "symbol": "Sr_Hf–Ti_Hf(-2)", "charge": -2, "series": ["Core-level shifts of Ti in Hf₀.₅Zr₀.₅O₂ in hafnia's polar orthorhombic form, with Hf and Zr in alternate (001) planes", "Core-level shifts of Sr in Hf₀.₅Zr₀.₅O₂ in hafnia's polar orthorhombic form, with Hf and Zr in alternate (001) planes", "Core-level shifts of the host's atoms around a guest on a site of Hf next to Ti on a site of Hf in Hf₀.₅Zr₀.₅O₂ in hafnia's polar orthorhombic form, with Hf and Zr in alternate (001) planes"], "method": "Every value is calculated by DFT, and not measured, in the plane-wave PAW program VASP 6.6.1. The cell has 144 sites, on a lattice from r²SCAN in our DFT code, with one mean-value k-point, a cutoff of 410 eV and the PAW files Hf_sv_GW, O, Sr_sv, Ti_sv and Zr_sv. The start is the lowest state of this charge in an earlier search of many sites, shapes and spins, in r²SCAN and HSE06. Its relaxation is in the meta-GGA r²SCAN, as a closed shell. That state's bonds, charges and core levels are used to choose at most three atoms, within 5.5 Å of the defect. On that structure, r²SCAN, the screened hybrid HSE06 and the GGA PBEsol give each one's binding energy as the difference of two total energies (ΔSCF), without and with a whole core hole. Its electron leaves the cell, the valence electrons relax, and the atoms and the other core electrons are held. The hole has no spin, and there is no spin–orbit coupling. Such an energy holds a constant of the PAW file, so only its shift is given, from a reference in the same supercell. Our own code aligns each cell with the perfect one by its far atoms' core levels, and takes out the potential of a charged defect's images, as Kumagai and Oba's point charges (Phys. Rev. B 89, 195205) in the crystal's calculated static permittivity. Bader charges are from critic2, with the smooth valence density summed in the whole density's basins, so they can differ from all-electron ones. The warm-ups start from neutral atoms' density, which in a charged cell draws a harmless warning from VASP's mixer (BRMIX).", "definitions": "A positive shift is to a higher binding energy. It's that between two peaks of one sample, with one Fermi level, in the limit of few defects. A defect that moves the Fermi level also moves all the peaks together, which isn't counted. A charged defect's own potential is counted, with no screening by free carriers or by a nearby defect of the other sign. The initial-state part is from the Kohn–Sham core level in the ground state, and the screening part is the rest, which is negative where the electrons screen the hole better than at the reference. The final state is the one that an SCF with a closed shell reached, and there are no satellites, widths or intensities. Few atoms lie beside a dilute defect, so a shift doesn't show that its peak could be seen. A small v is a vacancy.", "lab_check": "This method missed its lab check, whose mark was a mean miss of 25%. On 36 shifts of a host's atom with one or two known bonds changed, r²SCAN's mean miss was 0.63 eV, or 56% of the measured shifts' mean size (59% in HSE06 and 52% in PBEsol). Of the 34 that were measured at 0.3 eV or more, it gave 33 the right sign and 1 almost no shift, but it gave the smaller shift of Si–H in silicon the wrong sign. All are lines of O, C, Si, Ge or As, so no metal's line was checked, and none was measured at a lone defect in a bulk crystal. They are of the same bond at a surface, at an interface or in a film, where its strain, screening and charge differ. Our shift was too large in 13 of the 14 where our defect was charged (mostly O–H), and too small in 15 of the 22 where it was neutral. On 6 shifts between two forms of a guest, mostly in heavily doped or implanted samples, r²SCAN's mean miss was 2.55 eV (89%), with every sign right. Most of that miss is from two shifts in SiO₂ between forms of opposite charge, which it made about 2.5 times too large.", "known_error": "In our tests in r²SCAN, a cell about twice as large moved 35 shifts at 16 charged defects by a mean 0.02 eV (1.5% of their mean size) and at most 0.08, and 12 shifts at 6 neutral ones by a mean 0.04 eV (6%) and at most 0.15, at a deep defect in silicon. A cutoff of 600 eV with harder PAW files for the light elements moved 20 shifts by a mean 0.01 eV (0.7%). Like atoms' core levels in the perfect cells differ by up to 0.04 eV, and mostly by under 0.01, so a shift of under 0.1 eV means little. Searching 61 defects again, with three times the random moves, found a lower state at 7 of their 183 stable charges (4%).", "lines": [{"line": "Ti 2p", "atom": "Ti1", "which": "the defect's own Ti", "neighbours_in_r²SCAN": "7 O at 1.79 to 2.57 Å", "Bader_charge_in_r²SCAN_e": 2.29, "against": "the line of Ti_Hf(0) in the same crystal", "shift_eV": {"r²SCAN": -0.53, "HSE06": -0.57, "PBEsol": -0.51}, "agreement_between_methods": "The three methods agree on the sign. They span 0.06 eV, or 11% of their mean size.", "parts_in_r²SCAN_eV": {"initial_state": -0.69, "screening": 0.16}, "alignment_and_images_included_in_r²SCAN_eV": -0.3, "reference_sites_in_r²SCAN": [{"neighbours": "7 O at 1.87 to 2.41 Å", "Bader_charge_e": 2.32}], "shift_in_r²SCAN_in_a_cell_of_312_sites_eV": -0.52}, {"line": "Sr 3d", "atom": "Sr2", "which": "the defect's own Sr", "neighbours_in_r²SCAN": "8 O at 2.26 to 3.05 Å", "Bader_charge_in_r²SCAN_e": 1.59, "against": "the line of Sr_Hf(-2) in the same crystal", "shift_eV": {"r²SCAN": 0.17, "HSE06": 0.18, "PBEsol": 0.16}, "agreement_between_methods": "The three methods agree on the sign. They span 0.02 eV, or 12% of their mean size.", "parts_in_r²SCAN_eV": {"initial_state": 0.17, "screening": 0.0}, "alignment_and_images_included_in_r²SCAN_eV": -0.02, "reference_sites_in_r²SCAN": [{"neighbours": "8 O at 2.26 to 3.09 Å", "Bader_charge_e": 1.58}], "shift_in_r²SCAN_in_a_cell_of_312_sites_eV": 0.15}, {"line": "O 1s", "atom": "O3", "which": "the O whose bonds the defect changes most, or one of several such, which is on or near a site of its own, 1.8 Å from the nearest part of the defect", "neighbours_in_r²SCAN": "1 Ti at 1.79 Å, 1 Zr at 2.20 Å and 1 Sr at 2.45 Å", "Bader_charge_in_r²SCAN_e": -1.19, "against": "the line of O on the same kind of site in the perfect crystal", "shift_eV": {"r²SCAN": -0.38, "HSE06": -0.38, "PBEsol": -0.37}, "shift_from_the_mean_line_of_all_its_sites_eV": {"r²SCAN": -0.6, "HSE06": -0.62, "PBEsol": -0.6}, "agreement_between_methods": "The three methods agree on the sign. They span 0.01 eV, or 3% of their mean size.", "parts_in_r²SCAN_eV": {"initial_state": -0.04, "screening": -0.34}, "alignment_and_images_included_in_r²SCAN_eV": -0.35, "reference_sites_in_r²SCAN": [{"share": 0.25, "neighbours": "2 Hf at 2.12 to 2.24 Å and 2 Zr at 2.15 to 2.26 Å", "Bader_charge_e": -1.34, "shift_from_the_mean_eV": 0.21}, {"share": 0.25, "neighbours": "2 Hf at 2.13 to 2.25 Å and 2 Zr at 2.13 to 2.26 Å", "Bader_charge_e": -1.34, "shift_from_the_mean_eV": 0.23}, {"is_this_atom's": true, "share": 0.25, "neighbours": "2 Hf at 2.04 to 2.13 Å and 1 Zr at 2.17 Å", "Bader_charge_e": -1.32, "shift_from_the_mean_eV": -0.22}, {"share": 0.25, "neighbours": "2 Zr at 2.04 to 2.16 Å and 1 Hf at 2.13 Å", "Bader_charge_e": -1.32, "shift_from_the_mean_eV": -0.22}], "shift_in_r²SCAN_in_a_cell_of_312_sites_eV": -0.4}], "structure_in_r²SCAN": {"shape": "One Ti lies on a 7-fold site of Hf, with 7 O at 1.79 to 2.57 Å. One Sr lies on a 7-fold site of Hf, with 8 O at 2.26 to 3.05 Å. Those two atoms are 3.75 Å apart.", "largest_force_eV_per_Å": 0.03, "triplet_above_the_closed_shell_at_this_structure_and_k_point_eV": 3.85, "nearest_and_most_shifted_atoms": {"columns": "atom, x, y and z (Å from the defect's middle), Bader charge (e), and initial-state shift (eV; O 1s, Sr 3d, Ti 2p and Zr 3d) from its own site in the perfect crystal, or for one of the defect's own atoms from its reference", "rows": ["Ti1 1.390 -1.258 -0.001 +2.29 -0.69", "Sr2 -1.390 1.258 0.001 +1.59 +0.17", "O3 0.576 0.075 -0.869 -1.19 -0.04", "O4 1.806 -0.333 1.685 -1.28 -0.04", "O5 3.102 -0.368 -0.689 -1.29 -0.22", "O6 2.279 -2.630 -1.251 -1.32 -0.15", "O7 -0.055 -2.258 1.126 -1.33 -0.23", "O8 2.559 -2.702 1.236 -1.32 -0.26", "O9 -2.395 -0.523 -0.957 -1.31 -0.83", "O10 -2.871 2.482 1.330 -1.33 -0.67", "O11 -0.771 0.372 2.162 -1.30 -0.63", "O12 -0.126 2.818 -1.376 -1.35 -0.62", "O13 -0.014 2.813 1.334 -1.33 -0.61", "O14 -3.050 2.485 -1.374 -1.33 -0.53", "O15 -0.400 -2.444 -1.407 -1.31 -0.64", "O16 -3.406 -0.290 1.691 -1.34 -0.18", "Zr17 -1.698 -1.357 -2.626 +2.64 -0.63"]}, "references": {"Sr_Hf(-2)": "One Sr lies on a 7-fold site of Hf, with 8 O at 2.26 to 3.09 Å.", "Ti_Hf(0)": "One Ti lies on a 7-fold site of Hf, with 7 O at 1.87 to 2.41 Å."}, "primitive_cell_Å": ["0.0000 5.0511 0.0000", "-0.0077 0.0000 5.0781", "5.2654 0.0000 -0.0080"], "supercell_matrix": [[-2, 1, -1], [1, -2, -1], [-1, -2, 1]], "nearest_image_Å": 12.5}, "run_times": ["r²SCAN relaxation in VASP, with core levels and a triplet's single point, 3 runs (144 atoms): 1,244 to 2,182 s each on 16 vCPUs (AMD EPYC, Intel Xeon).", "r²SCAN relaxation of the perfect cell in VASP, with core levels (144 atoms): 748 s on 16 vCPUs (AMD EPYC).", "r²SCAN single point in VASP, and its Bader charges in critic2, 4 runs (144 atoms): 196 to 267 s each on 16 vCPUs (AMD EPYC, Intel Xeon).", "r²SCAN single points without a core hole and with each, in VASP, from a semilocal warm-up, 4 runs (144 atoms): 310 to 1,727 s each on 16 vCPUs (AMD EPYC, Intel Xeon).", "HSE06 single point without a core hole, in VASP, from a semilocal warm-up, 4 runs (144 atoms): 1,276 to 1,894 s each on 16 vCPUs (AMD EPYC).", "HSE06 single point with a core hole, in VASP, from a semilocal warm-up, 9 runs (144 atoms): 953 to 10,528 s each on 16 vCPUs (AMD EPYC, Intel Xeon).", "PBEsol single points without a core hole and with each, in VASP, from a semilocal warm-up, 4 runs (144 atoms): 306 to 964 s each on 16 vCPUs (AMD EPYC, Intel Xeon).", "PBEsol single point without a core hole, in VASP, from a semilocal warm-up (144 atoms): 122 s on 16 vCPUs (AMD EPYC).", "r²SCAN relaxation in VASP, with core levels and a triplet's single point, 3 runs (312 atoms): 4,403 to 5,492 s each on 32 vCPUs (AMD EPYC, Intel Xeon).", "r²SCAN relaxation of the perfect cell in VASP, with core levels (312 atoms): 1,100 s on 32 vCPUs (Intel Xeon).", "r²SCAN single points without a core hole and with each, in VASP, from a semilocal warm-up, 4 runs (312 atoms): 1,839 to 3,881 s each on 32 vCPUs (AMD EPYC, Intel Xeon)."]}